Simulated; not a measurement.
{"formula": "YZr3N4", "space_group": "Pm-3m", "property": "Bader charges", "method": {"name": "r²SCAN, with Bader's analysis of the density", "program": "our DFT code", "known_error": "In our tests on over 100 crystals, our DFT code's and VASP's mean charges of an element differed by 0.01 e in the median, and by about 0.3 e at most, in perchlorates, where our DFT code's match a calculation with all the electrons."}, "notes": ["A Bader charge is not an oxidation state: in a salt it's usually smaller, and in an alloy it also counts how the atoms share the space.", "Our own script averages the atoms' charges, and gives any maximum of the density on a bond between two like atoms of a non-metal or metalloid to those atoms.", "Electrons between the atoms, as in an electride, count as an atom's unless the density has a maximum there."], "structure": {"cell": {"a": 4.653}, "sites": [["Y", "1a", 0, 0, 0], ["Zr", "3c", 0, 0.5, 0.5], ["N", "1b", 0.5, 0.5, 0.5], ["N", "3d", 0.5, 0, 0]], "relaxed_in": "r²SCAN", "starting_structure": "a calculated one from the Alexandria database"}, "values": {"mean_charges_e": {"Y": 1.85, "Zr": 2.01, "N": -1.97}, "mean_basin_volumes_Å3": {"Y": 11.7, "Zr": 11.9, "N": 13.3}}, "ground_state": {"method": "r²SCAN", "program": "our DFT code", "energy_above_hull_meV_per_atom": 51, "magnetic_order": "none"}, "run_times": {"this_property": ["Our DFT code, r²SCAN single point with Bader charges (8 atoms, 864 k-points): 10 s on 4 vCPUs (AMD EPYC)."]}}